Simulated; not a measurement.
{"material": "amorphous SiO₂/largely crystalline HfO₂ with an oxide layer of 75% Gd and 25% Be", "family": "dipole layers between amorphous silica and largely crystalline hafnia", "design": {"dopant": "Be", "codopant": "Gd", "share": 75}, "added_cations_1e14_per_cm2": {"Be": 1.81, "Gd": 5.44}, "method": "Learned potentials made this structure. NEP89 quenched the two films, and PET-MAD relaxed them, and then, with every mass set to 25 u, melted the middle of the stack at 5000 K, held it at 3200 K for 4.5 ps, cooled it to 1400 K in 9 ps and then to 100 K, and relaxed it. r²SCAN in VASP at 420 eV (PAW, Γ point, dipole correction) then relaxed it for up to 12 steps, towards 0.12 eV/Å. Atoms tagged 0 stayed where the potentials put them, and those tagged 2 moved as one body. A threshold shift is the vacuum step of a blank, which is the same stack with a layer of HfO₂, less this stack's. The learned potential is poor for open 4f shells, so it melted Y in place of Gd, and only the DFT relaxation tells the two apart. There Gd is trivalent, with its 4f electrons held in the core, so their levels are left out of the gap. Our DFT code has no PAW file of Eu, Gd or Yb with 4f in the core, so VASP calculated these cells. The undoped ones are our DFT code's.", "check_against_measurements": "This method missed its check: for six elements, differences between mean shifts were 0.32 V off, where 0.25 was allowed and predicting no change gives 0.44. That supports a large change's direction, and not its size. The other quantities are unchecked. No measured shift was compared for Be. Measured with Gd alone, in other stacks: about −0.35 V from a cap of unknown dose, though +0.11 V without the gate's silicon overlayer (Caraveo-Frescas et al., Applied Physics Letters, 2012).", "limits": "There is no silicon channel, gate metal or fixed charge, and the layer was put at the interface by hand. The potentials have no explicit long-range electrostatics. PET-MAD's energies favour large dipoles more than r²SCAN's do, so it probably exaggerates differences between layers. The slab's free faces can set its gap. The melt's height is fixed by an assumed volume for each oxide, which the added thickness mostly repeats.", "note": "This is one small glass. Its step scatters from glass to glass by 0.6 to 1.2 V, depending on the layer, so only the mean of many is a prediction. A state's shares are of its weight inside VASP's PAW spheres, and another division would give other shares.", "zero_of_the_shifts": "The blank only adds HfO₂ to HfO₂, which should shift nothing, yet its vacuum step lies 0.26 ± 0.05 V from that of the stack with no layer, for an unknown cause. So the zero of these shifts is unsure by about that much, and those from the blank were mostly more negative than the measured ones.", "threshold_shift_of_all_cells_V": {"mean": -0.339, "standard_error": 0.062, "cells": 125, "mean_from_the_stack_with_no_layer": -0.072}, "r2SCAN": {"vacuum_step_hafnia_less_silica_eV": -1.207, "slab_gap_eV": 4.089, "highest_filled_state_shares": {"O": 0.93, "Si": 0.0, "Hf": 0.0, "Gd": 0.07, "Be": 0.0}, "lowest_empty_state_shares": {"O": 0.12, "Si": 0.0, "Hf": 0.87, "Gd": 0.0, "Be": 0.0}, "threshold_shift_V": -0.188, "largest_force_left_eV_per_angstrom": 0.209, "dopants": {"Be": {"effective_coordination_number": 2.95, "oxygen_bond_angstrom": 1.553, "share_of_its_oxygens_on_Si": 0.17, "share_of_its_oxygens_on_Hf": 0.83}, "Gd": {"effective_coordination_number": 5.24, "oxygen_bond_angstrom": 2.309, "share_of_its_oxygens_on_Si": 0.68, "share_of_its_oxygens_on_Hf": 0.52}}, "Si_O_Si_bridges": 38, "oxygens_on_one_Si": 20, "O_O_bonds": 0}, "structure_from_the_learned_potentials": {"cell_angstrom": [10.5, 10.5, 29.0], "elements": "O O Si O Si O O O O O Si Si O O O O O O O Si O O Si O O O O O Si O O O O Si O Si O Si O O Si O O O Si O O O Si O Si Si Si Si Si O O O O O O O O O Si Si Si Si O Si O Si O O O Hf O O O O O O O Hf Hf O O O O O Hf Hf O O O O O O Hf Hf O O Hf O Hf O O Hf Hf O Hf Hf O O Hf O Hf O O Hf O O O O O O Hf O Hf O O Hf O O O Hf O Hf Hf O O Hf Hf O O O O Gd Be O O O O Be Gd Gd Gd Gd O O O Gd O", "tags": "1110110010000111110001001100101010111010100110110100000000110000011111112122121211122221112122111121111112211221122212222121222211221112112221121111111111111111111", "positions_angstrom": [[3.069, 0.182, 12.702], [10.218, 4.22, 9.599], [1.528, 0.697, 9.504], [2.556, 7.418, 8.835], [7.282, 0.49, 14.576], [8.649, 1.922, 11.051], [2.048, 0.667, 8.008], [3.734, 3.728, 6.075], [1.477, 9.636, 9.97], [0.396, 8.59, 7.791], [4.088, 7.032, 8.485], [5.14, 9.681, 6.956], [4.251, 5.845, 7.398], [8.882, 0.162, 14.547], [1.82, 7.132, 12.23], [7.111, 1.964, 13.912], [0.197, 7.463, 10.161], [10.243, 2.857, 12.968], [7.866, 5.01, 7.686], [4.957, 4.532, 6.759], [5.914, 10.472, 8.158], [10.494, 1.293, 9.466], [1.022, 4.642, 8.649], [4.654, 8.32, 7.695], [8.269, 10.474, 9.359], [6.499, 8.883, 10.344], [7.579, 8.41, 7.986], [7.849, 2.363, 8.425], [6.188, 4.86, 11.318], [9.134, 9.117, 5.914], [4.186, 3.376, 18.232], [1.551, 3.405, 7.737], [7.087, 4.221, 10.089], [1.189, 8.236, 9.139], [6.537, 10.109, 13.411], [0.325, 7.49, 11.792], [7.311, 7.676, 13.803], [7.139, 3.821, 8.505], [4.925, 2.036, 12.254], [9.204, 5.132, 5.543], [3.339, 1.631, 11.979], [6.347, 9.361, 5.881], [3.873, 10.435, 6.283], [2.145, 4.992, 9.744], [6.005, 8.605, 13.636], [7.524, 7.031, 5.8], [6.825, 6.365, 11.348], [2.613, 1.447, 10.495], [2.306, 0.413, 6.425], [5.131, 8.078, 12.361], [7.704, 5.474, 6.137], [7.001, 9.549, 8.981], [0.225, 5.644, 5.93], [2.143, 3.384, 6.195], [7.676, 8.526, 6.361], [5.615, 3.677, 7.976], [6.231, 4.824, 5.731], [2.024, 1.841, 5.691], [4.83, 6.91, 9.896], [6.65, 0.267, 16.021], [0.423, 7.21, 5.474], [0.58, 5.734, 7.524], [1.295, 9.807, 5.759], [1.266, 4.502, 5.366], [0.193, 8.676, 6.199], [5.812, 7.586, 10.983], [5.883, 2.857, 13.336], [8.831, 1.481, 9.5], [9.836, 6.215, 12.322], [2.53, 0.057, 14.242], [5.1, 8.576, 14.979], [0.32, 6.85, 18.887], [9.098, 6.842, 21.8], [1.426, 6.323, 17.824], [7.348, 9.594, 23.573], [5.601, 8.306, 23.193], [4.003, 8.844, 18.425], [2.103, 4.322, 21.61], [6.8, 7.322, 16.493], [3.852, 1.912, 23.632], [1.702, 10.251, 17.524], [10.101, 8.759, 12.549], [3.815, 5.337, 19.906], [9.104, 3.063, 23.198], [0.35, 0.478, 22.099], [5.606, 4.314, 21.613], [0.354, 1.912, 23.626], [0.997, 0.72, 14.183], [0.149, 5.563, 19.886], [7.122, 8.294, 19.255], [9.099, 8.306, 23.192], [9.07, 9.341, 19.447], [3.846, 9.596, 23.567], [7.35, 7.154, 23.62], [2.662, 4.489, 16.605], [1.618, 4.987, 14.083], [8.877, 4.988, 17.826], [0.732, 8.257, 19.613], [7.35, 5.723, 22.093], [8.866, 3.936, 19.557], [7.096, 2.902, 19.365], [10.445, 7.71, 15.381], [5.512, 9.658, 19.522], [9.378, 7.468, 18.362], [2.201, 9.717, 19.322], [3.847, 7.156, 23.619], [3.85, 4.351, 23.565], [2.381, 4.436, 18.675], [8.952, 3.85, 16.182], [0.346, 9.597, 23.564], [3.848, 5.725, 22.093], [5.534, 4.226, 19.481], [7.339, 5.444, 19.952], [7.354, 1.91, 23.634], [3.851, 0.478, 22.105], [0.352, 4.353, 23.561], [4.642, 4.344, 16.349], [5.604, 9.564, 21.615], [2.101, 6.844, 21.795], [5.604, 3.06, 23.2], [2.103, 1.592, 21.811], [5.615, 0.565, 18.169], [5.6, 6.838, 21.803], [1.241, 2.956, 19.092], [2.098, 9.568, 21.609], [9.102, 4.317, 21.61], [2.103, 3.064, 23.196], [5.603, 1.589, 21.818], [1.207, 3.058, 14.248], [7.518, 0.205, 19.911], [9.101, 1.593, 21.814], [7.352, 0.475, 22.106], [9.006, 10.248, 17.675], [8.752, 5.214, 14.801], [4.346, 6.228, 15.724], [2.099, 8.308, 23.189], [9.375, 2.257, 18.577], [7.518, 1.255, 17.913], [0.349, 5.727, 22.088], [7.355, 4.35, 23.568], [9.094, 9.568, 21.613], [7.469, 6.628, 18.126], [9.112, 6.996, 14.077], [0.351, 7.157, 23.615], [4.635, 4.782, 11.46], [7.424, 2.744, 16.58], [0.337, 0.368, 19.877], [2.061, 6.544, 15.548], [5.479, 7.27, 15.775], [2.346, 9.144, 15.021], [3.421, 1.048, 15.166], [6.832, 3.993, 12.547], [2.533, 2.873, 12.64], [0.283, 1.769, 19.083], [9.801, 0.589, 12.622], [9.197, 4.092, 11.439], [0.161, 9.874, 15.987], [2.59, 5.135, 11.802], [5.971, 5.161, 17.734], [3.793, 0.254, 20.074], [5.089, 3.536, 14.571], [4.402, 10.156, 16.489], [0.109, 2.892, 15.896]]}, "structure_after_r2SCAN": {"cell_angstrom": [10.5, 10.5, 29.0], "elements": "O O Si O Si O O O O O Si Si O O O O O O O Si O O Si O O O O O Si O O O O Si O Si O Si O O Si O O O Si O O O Si O Si Si Si Si Si O O O O O O O O O Si Si Si Si O Si O Si O O O Hf O O O O O O O Hf Hf O O O O O Hf Hf O O O O O O Hf Hf O O Hf O Hf O O Hf Hf O Hf Hf O O Hf O Hf O O Hf O O O O O O Hf O Hf O O Hf O O O Hf O Hf Hf O O Hf Hf O O O O Gd Be O O O O Be Gd Gd Gd Gd O O O Gd O", "tags": "1110110010000111110001001100101010111010100110110100000000110000011111112122121211122221112122111121111112211221122212222121222211221112112221121111111111111111111", "positions_angstrom": [[2.831, 0.158, 12.618], [10.291, 4.238, 9.687], [1.461, 0.702, 9.476], [2.556, 7.418, 8.835], [6.873, 0.379, 14.472], [8.525, 1.985, 10.978], [2.048, 0.667, 8.008], [3.734, 3.728, 6.075], [1.439, 9.647, 9.947], [0.396, 8.59, 7.791], [4.088, 7.032, 8.485], [5.14, 9.681, 6.956], [4.251, 5.845, 7.398], [8.432, -0.076, 14.481], [1.584, 7.092, 12.554], [6.981, 1.832, 13.712], [0.295, 7.422, 10.221], [10.09, 2.778, 13.029], [7.866, 5.01, 7.686], [4.957, 4.532, 6.759], [5.914, 10.472, 8.158], [10.44, 1.307, 9.414], [1.022, 4.642, 8.649], [4.654, 8.32, 7.695], [8.257, 10.468, 9.387], [6.492, 8.858, 10.348], [7.579, 8.41, 7.986], [7.849, 2.363, 8.425], [6.099, 4.856, 11.281], [9.134, 9.117, 5.914], [3.803, 3.049, 17.839], [1.551, 3.405, 7.737], [7.033, 4.298, 10.05], [1.189, 8.236, 9.139], [5.952, 10.134, 13.344], [0.181, 7.541, 11.852], [6.983, 7.831, 13.684], [7.139, 3.821, 8.505], [4.782, 1.955, 12.076], [9.204, 5.132, 5.543], [3.177, 1.609, 11.923], [6.347, 9.361, 5.881], [3.873, 10.435, 6.283], [2.211, 5.03, 9.658], [5.572, 8.585, 13.556], [7.524, 7.031, 5.8], [6.739, 6.357, 11.462], [2.519, 1.498, 10.43], [2.306, 0.413, 6.425], [4.834, 8.025, 12.214], [7.704, 5.474, 6.137], [7.001, 9.549, 8.981], [0.225, 5.644, 5.93], [2.143, 3.384, 6.195], [7.676, 8.526, 6.361], [5.615, 3.677, 7.976], [6.231, 4.824, 5.731], [2.024, 1.841, 5.691], [4.913, 6.822, 9.825], [6.14, 0.198, 15.871], [0.423, 7.21, 5.474], [0.58, 5.734, 7.524], [1.295, 9.807, 5.759], [1.266, 4.502, 5.366], [0.193, 8.676, 6.199], [5.761, 7.568, 10.967], [5.756, 2.755, 13.131], [8.799, 1.488, 9.475], [9.602, 6.315, 12.259], [2.107, 0.026, 14.065], [4.658, 8.404, 14.88], [-0.139, 6.402, 18.542], [8.555, 6.424, 21.532], [0.875, 5.75, 17.437], [6.806, 9.177, 23.306], [5.058, 7.888, 22.926], [3.547, 8.523, 18.133], [1.56, 3.904, 21.342], [6.402, 6.944, 16.172], [3.309, 1.494, 23.364], [1.37, 10.077, 17.322], [9.938, 8.855, 12.44], [3.236, 4.872, 19.584], [8.562, 2.645, 22.93], [-0.193, 0.06, 21.831], [5.063, 3.896, 21.345], [-0.189, 1.494, 23.359], [0.581, 0.601, 14.057], [-0.44, 5.166, 19.598], [6.618, 7.958, 18.959], [8.556, 7.889, 22.924], [8.524, 9.012, 19.187], [3.303, 9.178, 23.3], [6.807, 6.736, 23.352], [2.256, 3.9, 16.088], [1.231, 4.839, 13.842], [8.37, 4.688, 17.511], [0.485, 7.754, 19.198], [6.807, 5.305, 21.826], [8.361, 3.66, 19.28], [6.576, 2.602, 19.073], [10.041, 7.603, 15.194], [5.025, 9.307, 19.27], [8.913, 7.142, 18.152], [1.718, 9.344, 19.089], [3.304, 6.738, 23.352], [3.307, 3.933, 23.298], [1.932, 3.96, 18.202], [8.544, 3.653, 15.812], [-0.197, 9.179, 23.296], [3.306, 5.307, 21.826], [5.022, 3.922, 19.203], [6.806, 5.114, 19.688], [6.811, 1.492, 23.367], [3.308, 0.06, 21.838], [-0.191, 3.935, 23.293], [4.249, 4.117, 16.048], [5.061, 9.147, 21.347], [1.558, 6.426, 21.528], [5.062, 2.642, 22.932], [1.56, 1.174, 21.544], [5.138, 0.287, 18.021], [5.057, 6.42, 21.536], [0.921, 2.452, 18.709], [1.555, 9.15, 21.342], [8.56, 3.899, 21.342], [1.56, 2.646, 22.928], [5.06, 1.171, 21.55], [1.163, 2.939, 14.401], [7.002, -0.166, 19.682], [8.558, 1.175, 21.546], [6.809, 0.057, 21.839], [8.508, 9.981, 17.473], [8.344, 5.101, 14.486], [3.875, 6.005, 15.504], [1.556, 7.89, 22.921], [8.924, 1.931, 18.518], [7.03, 1.013, 17.728], [-0.194, 5.309, 21.82], [6.812, 3.933, 23.3], [8.551, 9.15, 21.345], [7.0, 6.302, 17.85], [8.671, 6.928, 13.942], [-0.192, 6.739, 23.348], [4.548, 4.772, 11.489], [7.131, 2.486, 16.376], [-0.169, -0.066, 19.621], [1.683, 6.629, 14.977], [5.014, 7.047, 15.59], [2.02, 9.095, 14.819], [2.811, 1.138, 15.047], [6.736, 3.892, 12.441], [2.393, 2.825, 12.647], [-0.157, 1.379, 18.857], [9.403, 0.636, 12.592], [9.172, 4.091, 11.555], [-0.275, 9.746, 15.819], [2.443, 5.047, 11.754], [5.46, 4.927, 17.505], [3.294, -0.147, 19.834], [4.944, 3.377, 14.371], [3.782, 10.053, 16.376], [-0.269, 2.752, 15.79]]}, "run_times": ["melt and quench of 2 cells with the learned potential PET-MAD, 64 runs (163 atoms): 2,070 to 7,181 s each on 4 vCPUs (AMD EPYC, Intel Xeon).", "r²SCAN relaxation in VASP, 127 runs (163 atoms): 736 to 7,932 s each on 16 vCPUs (AMD EPYC, Intel Xeon).", "HSE06 single point in VASP, 4 runs (163 atoms): 1,262 to 3,246 s each on 16 vCPUs (AMD EPYC)."]}